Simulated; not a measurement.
{"formula": "Ca3NbO6", "space_group": "R-3", "property": "band gap", "method": {"name": "HSE06, without phonons or spin–orbit coupling", "program": "The DFT code, with its own PAW data", "known_error": "We have no test on such magnets, and in our tests on 44 magnetic insulators of 3d metals HSE06 missed the measured gap by 0.7 eV on average."}, "notes": ["The remaining notes are on the crystal's structure and ground state.", "Without a U, r²SCAN can turn an insulating oxide or halide with moments into a metal.", "r²SCAN can give a metal moments that are too large, or that the real one lacks, and can choose the wrong order."], "caution": "The crystal's structure or ground state is in some doubt; see the notes after the results.", "structure": {"cell": {"a": 9.479, "c": 11.047}, "sites": [["Ca", "18f", 0.0399, 0.2688, 0.2055], ["Nb", "3a", 0, 0, 0], ["Nb", "3b", 0, 0, 0.5], ["O", "18f", 0.026, 0.1791, 0.8918], ["O", "18f", 0.0282, 0.1907, 0.4038]], "relaxed_in": "r²SCAN", "starting_structure": "a calculated one from the Alexandria database"}, "values": {"band_gap_eV": 0.16, "gap_type": null, "least_direct_gap_eV": null, "sizes_of_the_largest_moments_within_atomic_spheres_μB": {"O": 0.23}}, "ground_state": {"method": "r²SCAN", "program": "dft", "energy_above_hull_meV_per_atom": 99, "band_gap_eV": 0.0, "magnetic_order": "ferromagnetic", "kind_of_order_is_decided_in_this_method": false}, "notes_on_the_results": {"notes": ["By itself the majority spin has a gap of 5.76 eV, and the minority spin one of 0.16.", "The band edges were sought over the whole zone, but the least direct gap wasn't.", "HSE06's state is the lowest that the DFT code found in a search among other orbitals, spin states and valences, in the ground state's cell and magnetic order.", "It lies 5.7 meV per atom below the state that HSE06 reaches without a search, which has no gap.", "Its electrons have less symmetry than the structure, which wasn't relaxed in that state.", "A distortion would probably widen the gap.", "The search can miss a lower state, and doesn't try orders of the charges or orbitals that need a larger cell.", "The gap is from a k-mesh of 54 points, and changes by under 1% on one of 128.", "The remaining notes are on the crystal's structure and ground state.", "The magnetic order is undecided, since the lowest states are too close to rank with confidence."]}, "run_times": {"this_property": ["HSE06 single point (20 atoms, 54 k-points, spin-polarised): 45 s on 16 vCPUs (Intel Xeon).", "HSE06 search for a lower state of the electrons (20 atoms, 54 k-points, spin-polarised): 24 min on 16 vCPUs (Intel Xeon).", "HSE06 single point with a search for the band edges (20 atoms, 54 k-points, spin-polarised): 92 s on 16 vCPUs (Intel Xeon).", "HSE06 single point with a search for the band edges, on a denser k-mesh (20 atoms, 128 k-points, spin-polarised): 2.9 min on 16 vCPUs (Intel Xeon).", "Together these used 7.9 vCPU-hours."]}}